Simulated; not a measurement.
{"formula": "VSe2", "space_group": "P-3m1", "property": "vacancy", "of": {"defect": "Se vacancy", "charge": 0}, "method": {"name": "r²SCAN+rVV10 supercell, relaxed in a fixed cell", "program": "dft", "known_error": "In 25 pure metals the vacancy's energy was 0.3 eV from the measured one on average and up to 1.1 eV off; no alloy or metallic compound was checked, and of magnetic compounds only two oxides, whose O vacancies were 0.3 and 0.9 eV too high."}, "notes": ["It is in a ferromagnetic supercell of 54 atoms that repeats every 10.2 Å.", "In the compound the chemical potential of Se is at most its element's, and wherever it is lower, the vacancy costs less by as much.", "The remaining notes are on the crystal's structure and ground state.", "Without a U, r²SCAN+rVV10 can turn an insulating sulfide or selenide with moments into a metal, as r²SCAN did GaV₄S₈ in our tests, though most such metals had no gap in HSE06 either.", "r²SCAN+rVV10 can give a metal moments that are too large, or that the real one lacks, and can choose the wrong order."], "caution": "The crystal's structure or ground state is in some doubt; see the notes after the results.", "values": {"formation_energy_with_its_atom_put_in_its_element_eV": 0.98, "the_same_with_no_atom_moved_eV": 2.26, "element_as": "trigonal Se (space group P3_121)", "change_of_net_moment_muB": 1.3}, "structure": {"cell": {"a": 3.407, "c": 6.127}, "sites": [["V", "1a", 0, 0, 0], ["Se", "2d", "1/3", "2/3", 0.2498]], "relaxed_in": "r²SCAN+rVV10", "starting_structure": "a calculated one from the Materials Project"}, "ground_state": {"method": "r²SCAN+rVV10", "program": "dft", "energy_above_hull_meV_per_atom": 11, "magnetic_order": "ferromagnetic", "kind_of_order_is_decided_in_this_method": false}, "notes_on_the_results": {"notes": ["Relaxing moves the nearest atoms: 3 V by 0.35 Å outwards on average.", "The vacancy is set against the supercell relaxed without it, which lies 0.11 eV under the undistorted crystal. A learned potential (PET-OMat) gave DFT its first guess. It also pushed the atoms around this vacancy to look for other minima, and the lowest that it reached in that way led DFT to the form that counts. Such a search can miss a still lower one. Also relaxed: the same site from its first guess, 0.02 eV higher (its largest move is V's 0.35 Å).", "The remaining notes are on the crystal's structure and ground state.", "Another structure of this formula, one built by analogy with a form of TaSe₂, in space group R3m, lies 5 meV per atom below the crystal.", "The magnetic order is undecided, since the lowest states are too close to rank with confidence."]}, "run_times": {"this_property": ["The learned potential PET-OMat, relaxations of a supercell with a vacancy (53 atoms, 1 defect position): 51 s on 16 vCPUs (AMD EPYC).", "r²SCAN+rVV10 relaxation in a fixed cell, 4 runs (18 k-points, spin-polarised): from 2.4 min (53 atoms, 8 steps) to 4.1 min (54 atoms, 7 steps) on 16 vCPUs (AMD EPYC), summing to 13 min.", "r²SCAN+rVV10 single point, 4 runs (spin-polarised): from 51 s (3 atoms, 2,592 k-points) to 3.9 min (53 atoms, 144 k-points) on 16 vCPUs (AMD EPYC), summing to 9.7 min.", "r²SCAN+rVV10 single point (3 atoms, 324 k-points, spin-polarised): 20 s on 4 vCPUs (AMD EPYC).", "r²SCAN+rVV10 single point (54 atoms, 144 k-points, spin-polarised): 6.1 min on 32 vCPUs (AMD EPYC).", "Together these used 9.4 vCPU-hours.", "Its runs, timed or not, include those on the perfect crystal, but not any shared ones behind its element's energy."]}}